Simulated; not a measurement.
{"series": "SiI(CH3)3* → SiI(CH3)2* + CH3*, on the clean faces of conductors", "what_changes": "the face", "about": "These values are gathered from the members' own records, and the series may have further members that aren't given here. A pair of members is compared in the methods that have both. The methods disagree on it if two put it in opposite orders, each by more than any stated margin, and it's otherwise too close to tell if one is within that margin. Signs are counted likewise. A percentage is null where the mean size is within the margin. Agreement between methods doesn't show that they're right.", "quantities": [{"quantity": "the reaction's energy, in eV", "methods_and_checks": ["Plane-wave PAW DFT. rev-vdW-DF2 made the structures and vibrations, from starts that learned potentials proposed, and r²SCAN+rVV10, optB88-vdW and RPBE are single points on those structures. optB88-vdW is close kin to rev-vdW-DF2, so their agreement shows little, and RPBE has no dispersion, so it binds large fragments too weakly. A star marks what is adsorbed. Each fragment is alone in its cell on a clean face, where a film that grows is crowded and rough. Energies are electronic, with no zero-point energy unless they say so. Against 9 binding energies of H, O and small molecules on Ru, Rh and Ir, derived from measurements, the mean absolute error was 0.33 eV (29% of the mean size) in rev-vdW-DF2, 0.49 (43%) in r²SCAN+rVV10, 0.33 (29%) in optB88-vdW and 0.29 (25%) in RPBE. In rev-vdW-DF2, all of them were too strong. RPBE's error is mostly that of NH₃ and two alkanes, which it binds too weakly or not at all. In rev-vdW-DF2, 7 differences between them of over 0.2 eV (0.61 on average) were 25% off, and 100% had the right sign. So rev-vdW-DF2 missed our pass mark (0.2 eV and 25%, with differences under 50% off and 85% right in sign). Trends between faces are barely tested. No measured case had a halogen, a precursor or a large ligand, or was on Mo or a compound."], "members": [{"member": "Cu(111)", "note": "SiI(CH3)3* is taken as it lands from the gas, with no full bond from its Si to the slab. A form with one may be much lower, and may be the one in which it lands on another face. ", "rev-vdW-DF2": 0.25, "r²SCAN+rVV10": -0.1, "optB88-vdW": 0.42, "RPBE": 0.85}, {"member": "Mo(110)", "note": "SiI(CH3)3* is taken as it lands from the gas, with no full bond from its Si to the slab. A form with one may be much lower, and may be the one in which it lands on another face.", "rev-vdW-DF2": 0.68, "r²SCAN+rVV10": 0.73, "optB88-vdW": 0.76, "RPBE": 1.22}], "agreement": {"margin": 0.05, "all methods but RPBE": {"on_each_member's_sign": {"agree": 1, "disagree": 1}, "on_each_pair's_order": {"agree": 1, "disagree": 0}}, "all methods": {"on_each_member's_sign": {"agree": 1, "disagree": 1}, "on_each_pair's_order": {"agree": 1, "disagree": 0}}, "r²SCAN+rVV10 against rev-vdW-DF2": {"on_each_member's_sign": {"agree": 1, "disagree": 1}, "on_each_pair's_order": {"agree": 1, "disagree": 0}, "mean_difference": -0.15, "mean_absolute_difference_as_percent_of_the_mean_size": 43.0, "mean_absolute_difference_in_changes_between_members_as_percent_of_their_mean_size": 93.0}, "optB88-vdW against rev-vdW-DF2": {"on_each_member's_sign": {"agree": 2, "disagree": 0}, "on_each_pair's_order": {"agree": 1, "disagree": 0}, "mean_difference": 0.125, "mean_absolute_difference_as_percent_of_the_mean_size": 26.9, "mean_absolute_difference_in_changes_between_members_as_percent_of_their_mean_size": 20.9}, "RPBE against rev-vdW-DF2": {"on_each_member's_sign": {"agree": 2, "disagree": 0}, "on_each_pair's_order": {"agree": 1, "disagree": 0}, "mean_difference": 0.57, "mean_absolute_difference_as_percent_of_the_mean_size": 122.6, "mean_absolute_difference_in_changes_between_members_as_percent_of_their_mean_size": 14.0}}}, {"quantity": "the barrier, as the rise from the reactants to the highest of them, the top and the products, in eV", "methods_and_checks": ["Plane-wave PAW DFT. rev-vdW-DF2 made the structures and vibrations, from starts that learned potentials proposed, and r²SCAN+rVV10, optB88-vdW and RPBE are single points on those structures. optB88-vdW is close kin to rev-vdW-DF2, so their agreement shows little, and RPBE has no dispersion, so it binds large fragments too weakly. A star marks what is adsorbed. Each fragment is alone in its cell on a clean face, where a film that grows is crowded and rough. Energies are electronic, with no zero-point energy unless they say so. Against 15 barriers of small molecules on Ru, Rh, Ir and NiAl, derived from measurements (three are those of functionals that match molecular beams, one of them RPBE), the mean absolute error was 0.41 eV (46% of the mean size) in rev-vdW-DF2, 0.50 (55%) in r²SCAN+rVV10, 0.35 (39%) in optB88-vdW and 0.16 (18%) in RPBE. On average rev-vdW-DF2 put the 7 from the gas 0.56 eV (77%) too low, the 5 splittings on the surface 0.29 eV (31%) too low and the 3 recombinations 0.28 eV (22%) too high. In rev-vdW-DF2, 29 differences between them of over 0.2 eV (0.87 on average) were 58% off, and 86% had the right sign. So rev-vdW-DF2 missed our pass mark (0.2 eV and 25%, with differences under 50% off and 85% right in sign). RPBE met it. Trends between faces are barely tested. No measured case had a halogen, a precursor or a large ligand, or was on Mo or a silicide."], "members": [{"member": "Cu(111)", "note": "On the lowest proposed path DFT couldn't converge this step's saddle, so the barrier is only an estimate, which may be too high or too low. SiI(CH3)3* is taken as it lands from the gas, with no full bond from its Si to the slab. A form with one may be much lower, and may be the one in which it lands on another face. ", "r²SCAN+rVV10": 0.93, "optB88-vdW": 1.11, "RPBE": 1.52}, {"member": "Mo(110)", "note": "On the lowest proposed path DFT couldn't converge this step's saddle, so the barrier is only an estimate, which may be too high or too low. Further bonds part past its top. SiI(CH3)3* is taken as it lands from the gas, with no full bond from its Si to the slab. A form with one may be much lower, and may be the one in which it lands on another face. ", "rev-vdW-DF2": 0.68, "r²SCAN+rVV10": 0.73, "optB88-vdW": 0.76, "RPBE": 1.22}]}]}